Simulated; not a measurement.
{"formula": "Cs3YSc2Te6", "space_group": "C2/m", "property": "band gap", "method": {"name": "HSE06, without phonons or spin–orbit coupling, but for the values that name the coupling", "program": "dft", "known_error": "In our tests on 150 semiconductors to which it gave 1 to 4 eV, HSE06 missed the measured gap by 0.3 eV on average, and was up to about 1 eV too narrow in ionic ones."}, "notes": ["The change that spin–orbit coupling makes to the gap is from HSE06 made self-consistent with it.", "In our tests on 16 gaps under 4 eV, HSE06 with the coupling was 0.2 eV narrower than measured on average, and it can be 1 eV narrower in an ionic crystal.", "Coordinates of k are in the reciprocal axes of the conventional cell."], "structure": {"cell": {"a": 7.588, "b": 13.14, "c": 9.167, "beta": 106.03}, "sites": [["Cs", "2a", 0, 0, 0], ["Cs", "4g", 0, 0.3377, 0], ["Y", "2d", 0, 0.5, 0.5], ["Sc", "4h", 0, 0.1671, 0.5], ["Te", "4i", 0.2163, 0, 0.6838], ["Te", "8j", 0.2344, 0.3275, 0.6858]], "relaxed_in": "r²SCAN+rVV10", "starting_structure": "a calculated one from the Alexandria database"}, "values": {"band_gap_eV": 1.67, "gap_type": "indirect", "valence_top_at": "Γ", "conduction_bottom_at": "zone-boundary point k = (0, 1, 0)", "least_direct_gap_eV": 2.32, "least_direct_gap_at": "Γ", "band_gap_with_spin_orbit_eV": 1.36, "least_direct_gap_with_spin_orbit_eV": 2.0}, "ground_state": {"method": "r²SCAN+rVV10", "program": "dft", "energy_above_hull_meV_per_atom": 7, "band_gap_eV": 1.23, "band_gap_with_spin_orbit_eV": 0.95, "magnetic_order": "none"}, "run_times": {"this_property": ["HSE06 single point with band energies (12 atoms, 36 k-points, bands at 6 k-points): 45 s on 32 vCPUs (Intel Xeon).", "HSE06 single point (12 atoms, 12 k-points): 6 s on 16 vCPUs (AMD EPYC).", "HSE06+SOC single point (12 atoms, 12 k-points): 1.7 min on 16 vCPUs (Intel Xeon).", "Together these used 53 vCPU-minutes."]}}